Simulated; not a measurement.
{"formula": "BaIr2Zn", "space_group": "R-3m", "property": "optical response and colour of a metal", "method": {"name": "r²SCAN", "program": "dft", "known_error": "In our tests on 21 metals, its reflectance near 633 nm missed the measured one by 4 percentage points in the median, but by 19 to 28 in copper, TiN and AuAl₂, and in an earlier test by 38 in VN."}, "notes": ["The spectrum is that of independent particles, without local fields or spin–orbit coupling. The free electrons' damping isn't calculated, but taken as 0.1 eV. The transitions between bands are smeared by 0.1 eV, and their lifetimes, which would smooth peaks and dips, are left out.", "A reflectance is a flat surface's at normal incidence, and the colour is that of its mirror reflection in daylight. They and ε are means over polarisations. The film is free-standing and has that mean ε, and the sunlight is AM1.5G. The sphere is far smaller than the wavelength, and a value for a range is a mean over photon energy.", "The lowest plasmon is taken as the first energy at which ε₁ rises through zero with an ε₂ under 2, or under 5 if that zero is sharp. The strongest peak of energy loss can lie far higher."], "caution": "The crystal's structure or ground state is in some doubt; see the notes after the results.", "structure": {"cell": {"a": 4.447, "c": 16.882}, "sites": [["Ba", "3a", 0, 0, 0], ["Ir", "6c", 0, 0, 0.1753], ["Zn", "3b", 0, 0, 0.5]], "relaxed_in": "r²SCAN", "starting_structure": "a calculated one from the Alexandria database"}, "values": {"unscreened_plasma_energy_of_free_electrons_eV": 2.46, "least_unscreened_plasma_energy_over_polarisations_eV": 1.16, "polarisation_of_plasmon_and_onset": "across c", "lowest_plasmon_eV": 6.36, "interband_onset_eV": null, "reflectance_percent": {"450 nm": 41, "550 nm": 41, "633 nm": 48, "650 nm": 50}, "permittivity_at_633_nm": {"ε1": 2.7, "ε2": 9.4}, "interband_ε2": {"0.5 eV": 97, "0.75 eV": 60, "1 eV": 25, "1.25 eV": 15, "1.5 eV": 11, "2 eV": 9.4, "3 eV": 10, "5 eV": 5.4}, "colour_CIELAB": {"L*": 71, "a*": 3, "b*": 1, "C*": 3}, "sunlight_absorbed_by_an_opaque_piece_percent": 47, "daylight_through_a_10_nm_film_percent": 39, "width_of_hyperbolic_range_eV": 0.18, "absorption_of_a_small_sphere_in_water_um2_per_um3": {"400 to 700 nm": 19, "700 to 1350 nm": 4.9}, "mean_interband_ε2_from_800_to_2500_nm": 37}, "ground_state": {"method": "r²SCAN", "program": "dft", "energy_above_hull_meV_per_atom": 37, "magnetic_order": "none"}, "notes_on_the_results": {"notes": ["The free electrons' plasma energy is 2.46 eV (2.9 across c and 1.2 along c). The plasmon is given for light polarised across c, where the crystal conducts best. That polarisation's ε₁ first rises through zero at 0.24 eV, but with an ε₂ of 61 that is too damped to count as a plasmon. The lowest zero that is sharp, or has little loss, is the plasmon at 6.36 eV. By axis, the lowest plasmons are: 6.36 eV (a zero at 0.24 eV is too damped) across c and none under 8 eV (a zero at 0.29 eV is too damped) along c.", "Up to 8 eV, the mean ε₂ of the transitions between bands has local peaks of 96 at 0.5 eV, 11 at 4.0 eV and 4.3 at 6.7 eV. For light polarised across c, the ε₂ of the transitions between bands is already over 1 at 0.3 eV, the lowest energy that is looked at, so no onset is given. A clear window, in which it stays under 1 just above the plasmon, is looked for only where the plasmon lies under 5 eV.", "At 633 nm, by axis, ε is −3.5 + 8.1i across c and 15 + 12i along c. Depending on the polarisation, it reflects 50% across c and 42% along c, a contrast of 8 points.", "Between 0.5 and 5 eV, a small sphere of it in water absorbs with its most prominent peak at 3.48 eV, where its cross-section for each volume is 33 μm² per μm³ and ε is 0.75 + 7.2i for the polarisation that absorbs most. By 5 eV that cross-section has risen further, to 95. The sphere's plasmon needs ε₁ near −3.5 and a small ε₂.", "From 1.28 eV to 1.46 eV the crystal is hyperbolic: ε₁ is negative for one polarisation and positive for another, and in both larger in size than ε₂. The loss matters least at 1.36 eV, where ε is −18 + 17i across c and 18 + 5.2i along c. Its lower end is set by the negative ε₁, and just beyond it ε is −21 + 21i across c. Its upper end is set by the negative ε₁, and just beyond it ε is −13 + 13i across c.", "The remaining notes are on the crystal's structure and ground state.", "Another structure of this formula, one from Alexandria in space group R3m, lies 9 meV per atom below the crystal."]}, "run_times": {"this_property": ["r²SCAN single point with independent-particle optics (4 atoms, 675 k-points, 72 bands, k·p interpolation between the k-points): 37 s on 4 vCPUs (AMD EPYC)."]}}